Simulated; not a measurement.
{"formula": "Zr6NiSi2", "space_group": "P-62m", "property": "relaxed structure and formation energy", "method": {"name": "r²SCAN", "program": "dft", "known_error": "On alloys and other crystals with few anions or none in our tests, it missed measured formation enthalpies by 0.05 eV per atom and volumes by 1.5% on average. Its competing phases and elements may have used any of our builds. Put on one zero, their energies agreed within 0.13 meV per atom in nine of ten, but about one magnetic run in fifty ended in another state."}, "notes": ["A learned potential took the relaxation's first steps, and DFT finished it. No distortion of lower symmetry was looked for, except any that an order of spins or orbitals brings, so the crystal may be unstable against one.", "The hull is built from a list of measured and predicted phases of these elements, in the same method. Most of those were relaxed by a learned potential and then loosely by DFT, which in a few left the potential's cell as it was.", "In our tests the cohesive energies of 22 transition metals missed by 0.4 eV per atom on average, and a compound carries its elements' errors in proportion.", "The states at the Fermi level are averaged over about 0.1 eV.", "A label such as Zr1 counts that element's sites, in the structure's order.", "The formation energy is relative to ω-Zr (lower in r²SCAN than its usual form), ferromagnetic fcc Ni and diamond Si.", "Our list of phases has no other structure of this formula, so none was compared."], "structure": {"cell": {"a": 7.493, "c": 3.577}, "sites": [["Zr", "3f", 0.4129, 0, 0], ["Zr", "3g", 0.7476, 0, 0.5], ["Ni", "1a", 0, 0, 0], ["Si", "2d", "1/3", "2/3", 0.5]], "relaxed_in": "r²SCAN", "before_relaxation": {"source": "a guess, made by putting other elements into a known structure and scaling its cell", "space_group": "P-62m", "cell": {"a": 7.671, "c": 3.421}, "sites": [["Zr", "3f", 0.3977, 0, 0], ["Zr", "3g", 0.7571, 0, 0.5], ["Ni", "1a", 0, 0, 0], ["Si", "2d", "1/3", "2/3", 0.5]]}}, "values": {"formation_energy_eV_per_atom": -0.59, "energy_above_hull_meV_per_atom": 63, "cohesive_energy_eV_per_atom": 5.94, "band_gap_eV": 0.0, "states_at_fermi_level_per_eV_per_atom": 0.97, "unenhanced_sommerfeld_coefficient_mJ_per_K2_per_mol_of_atoms": 2.29, "density_g_per_cm3": 6.32, "volume_Å3_per_atom": 19.32, "magnetic_order": "none", "dimensions_of_bonding": 3, "is_polar": false, "nearest_neighbours_Å": {"Zr–Ni": 2.6, "Zr–Si": 2.85}, "neighbours": {"Zr1": "4 Si at 2.88 Å, 8 Zr (2 at 3.08, 4 at 3.24 and 2 at 3.58 Å) and 1 Ni at 3.09 Å", "Zr2": "2 Ni at 2.60 Å, 2 Si at 2.85 Å and 10 Zr at 3.08 to 3.58 Å", "Ni": "9 Zr (6 at 2.60 and 3 at 3.09 Å)", "Si": "9 Zr (3 at 2.85 and 6 at 2.88 Å)"}, "shortest_distances_of_other_pairs_Å": {"Ni–Ni": 3.58, "Si–Si": 3.58}, "lowest_mixture_of_other_formulas": [{"formula": "Zr2Si", "space_group": "I4/mcm", "share_of_atoms": 0.667, "formation_energy_eV_per_atom": -0.827, "structure_is_from": "the Materials Project"}, {"formula": "Zr2Ni", "space_group": "I4/mcm", "share_of_atoms": 0.333, "formation_energy_eV_per_atom": -0.305, "structure_is_from": "the Materials Project"}], "energy_above_that_mixture_meV_per_atom": 63}, "notes_on_the_results": {"notes": ["No lower state came from starting with parallel or opposed spins. The first, coarse run had moments, which died in the relaxation."]}, "run_times": {"relaxation_and_ground_state": ["The learned potential PET-OMat, first guess at the structure, which DFT may not use (9 atoms): 7 s on 4 vCPUs (AMD EPYC).", "r²SCAN single point, 15 runs (9 atoms): from 11 s (250 k-points, light settings) to 49 s (250 k-points, spin-polarised, light settings) on 4 vCPUs (AMD EPYC), summing to 6.6 min.", "r²SCAN single point, 3 runs (18 atoms, spin-polarised, light settings): from 16 s (5×5×5 k-mesh) to 33 s (180 k-points) on 16 vCPUs (AMD EPYC), summing to 72 s.", "r²SCAN relaxation, 3 runs (9 atoms): from 13 s (686 k-points, 4 steps) to 25 s (250 k-points, spin-polarised, 6 steps) on 16 vCPUs (AMD EPYC), summing to 61 s.", "r²SCAN single point with band energies (9 atoms, 297 k-points, bands at 132 k-points): 11 s on 16 vCPUs (AMD EPYC).", "Together these used 65 vCPU-minutes."]}}